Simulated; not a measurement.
{"formula": "W3Mo13", "space_group": "Amm2", "property": "orbital make-up of the electronic states", "method": {"name": "r²SCAN, with Löwdin's projections of the states", "program": "our DFT code", "known_error": "In our tests on 61 crystals, our DFT code and VASP agreed within 0.05 eV on a centre and 1 point on a share nine times in ten, but another choice of orbitals often changes a share by 10 to 60% of itself, and typically moves a centre by 0.1 eV, or by 0.3 for an early metal's d and 0.7 for a metal's p."}, "notes": ["Our DFT code projects the states on free atoms' orbitals, made orthogonal by Löwdin's method, and our own script averages over energy, so counts and shares are approximate.", "A shell's centre is the mean energy of the middle 80% of its filled states, over all its element's atoms, and its marks are the means around their 10% and 90% points. Its count includes its share of the bonds, so a formally empty shell has one too.", "Energies are from the Fermi level, and states are counted down to −17 eV. A shell may have gaps between its marks, so its centre is a mean and needn't be a level. Weight in a distant band can pull a mark far out, and the centre too.", "Densities of states are of both spins, and are converged to about 5%, except beside narrow peaks and in dips. Those at the Fermi level are averaged over about 0.1 eV, so beside a steep edge they take in its tail.", "The rest of the states lies in shells that aren't named, such as most elements' outer s, or in no orbital, as between the atoms. Most metals' empty p shells aren't projected on, so their neighbours' counts and shares take in part of that weight.", "These states are calculated without spin–orbit coupling, which would split W 5d."], "structure": {"cell": {"a": 8.923, "b": 8.924, "c": 6.304}, "sites": [["W", "2a", 0, 0, 0], ["W", "4c", 0.2502, 0, 0.2509], ["Mo", "2a", 0, 0, 0.5007], ["Mo", "2b", 0.5, 0, 0.0002], ["Mo", "2b", 0.5, 0, 0.5008], ["Mo", "4c", 0.2501, 0, 0.7505], ["Mo", "4d", 0, 0.2494, 0.2506], ["Mo", "4e", 0.5, 0.2494, 0.2506], ["Mo", "8f", 0.2501, 0.2497, 0.0006]], "relaxed_in": "r²SCAN", "starting_structure": "a calculated one from the Alexandria database"}, "values": {"filled_shells": {"W 5d": {"electrons_per_atom": 4.8, "centre_eV": -3.06, "lower_mark_eV": -4.9, "upper_mark_eV": -1.2}, "Mo 4d": {"electrons_per_atom": 5.2, "centre_eV": -2.99, "lower_mark_eV": -4.9, "upper_mark_eV": -1.1}}, "states_at_the_fermi_level_per_eV_per_atom": 0.5, "mean_states_per_eV_per_atom_in_ranges_from_the_fermi_level": {"−1.5 to 0 eV": 0.57, "−0.3 to 0 eV": 0.57, "0 to 0.3 eV": 0.5, "0 to 1.5 eV": 0.88}, "shares_at_the_fermi_level_percent": {"Mo 4d": 72, "W 5d": 14, "the rest": 14}, "states_at_the_fermi_level_per_eV_per_atom_of_its_element": {"W 5d": 0.38, "Mo 4d": 0.45}}, "ground_state": {"method": "r²SCAN", "program": "our DFT code", "energy_above_hull_meV_per_atom": 3, "magnetic_order": "none"}, "notes_on_the_results": {"notes": ["Within 1.5 eV of the Fermi level the density of states, per eV and atom and averaged over about 0.1 eV, is highest (1.19) at the upper end of that range. Within 1.5 eV of the Fermi level it is lowest (0.38) at −0.60 eV."]}, "run_times": {"this_property": ["Our DFT code, r²SCAN single point with density of states (16 atoms, 196 k-points, 1,352-point k-mesh for the density of states): 2.5 min on 16 vCPUs (Intel Xeon)."]}}